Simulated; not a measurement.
{"formula": "YScIrAg", "space_group": "F-43m", "property": "Mössbauer parameters", "of": {"nucleus": "193Ir"}, "method": {"name": "r²SCAN", "program": "dft", "known_error": "In our tests its isomer shifts missed 7 measured ones by 0.12 mm/s on average, of a range of 2.5, but none was in an alloy."}, "notes": ["The parameters are for atoms at rest. They are calculated with harder PAW data than usual. Velocities are for the γ ray of 73 keV.", "The isomer shift is against Ir metal, from the density at the nucleus by a straight line that is fitted to the measured shifts of 7 sites. So few sites make the known error itself unsure, and five of them are complex ions, which we calculated in salts of our own choice.", "The values leave out spin–orbit coupling."], "values": {"sites": {"Ir": {"isomer_shift_mm_per_s": 1.84, "quadrupole_splitting_mm_per_s": 0}}}, "structure": {"cell": {"a": 6.815}, "sites": [["Y", "4a", 0, 0, 0], ["Sc", "4b", 0.5, 0.5, 0.5], ["Ir", "4c", 0.25, 0.25, 0.25], ["Ag", "4d", 0.75, 0.75, 0.75]], "relaxed_in": "r²SCAN", "starting_structure": "a calculated one from the Alexandria database"}, "ground_state": {"method": "r²SCAN", "program": "dft", "energy_above_hull_meV_per_atom": 92, "magnetic_order": "none"}, "notes_on_the_results": {"notes": ["By Löwdin's projections, Ir's d orbitals hold 8.17 electrons. These counts move charge from anions to cations, so they compare only between sites with like neighbours, and to about 0.03 electron."]}, "run_times": {"this_property": ["r²SCAN single point with electric field gradients, 2 runs (4 atoms, 800 eV cutoff): 39 s (17×17×17 k-mesh) and 72 s (23×23×23 k-mesh) on 4 vCPUs (AMD EPYC).", "r²SCAN single point (4 atoms, 14×14×14 k-mesh): 21 s on 4 vCPUs (Intel Xeon).", "Together these used 8.8 vCPU-minutes."]}}